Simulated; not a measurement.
{"material": "amorphous SiO₂/largely crystalline HfO₂ with an oxide layer of 50% W and 50% Zr, at 10.9×10¹⁴ cations/cm²", "family": "thinner and thicker dipole layers between amorphous silica and largely crystalline hafnia", "design": {"dopant": "Zr", "codopant": "W", "share": 50, "cations": 12}, "added_cations_1e14_per_cm2": {"W": 5.44, "Zr": 5.44}, "method": "Learned potentials made this structure. NEP89 quenched the two films, and PET-MAD relaxed them, and then, with every mass set to 25 u, melted the middle of the stack at 5000 K, held it at 3200 K for 4.5 ps, cooled it to 1400 K in 9 ps and then to 100 K, and relaxed it. r²SCAN at 500 eV (PAW, Γ point, dipole correction) then relaxed it for up to 12 steps, towards 0.12 eV/Å. Atoms tagged 0 stayed where the potentials put them, and those tagged 2 moved as one body. The undoped stacks' and crystalline oxides' values were calculated beforehand in the DFT code, with the same PAW files. A threshold shift is the vacuum step of a blank, which is the same stack with a layer of HfO₂, less this stack's. The blank's layer has as many cations as this one. What HSE06 adds to the blank is taken from a blank with eight. No cell was tested for whether bonds still join the silica to the hafnia.", "check_against_measurements": "At this dose the method failed its check. With La, Al and Y, mean shifts from the blank were 0.37 V off, where predicting no shift gives 0.29, though the three came out in the measured order. From the stack with no layer, which wasn't the check's zero, they were 0.20 V off. The measured values were interpolated or scaled from other doses, and the other elements and quantities are unchecked at this one. No measured shift was compared for W. No measured shift was compared for Zr.", "limits": "There is no silicon channel, gate metal or fixed charge, and the layer was put at the interface by hand. The potentials have no explicit long-range electrostatics. PET-MAD's energies favour large dipoles more than r²SCAN's do, so it probably exaggerates differences between layers. The slab's free faces can set its gap. The melt's height is fixed by an assumed volume for each oxide, which the added thickness mostly repeats.", "note": "This is one small glass. Its step scatters from glass to glass by 0.6 to 1.2 V, depending on the layer, so only the mean of many is a prediction. A state's shares are as the DFT code divides it among the atoms, and another division would give other shares.", "zero_of_the_shifts": "The blank only adds HfO₂ to HfO₂, which should shift nothing, yet its vacuum step lies 0.41 ± 0.05 V from that of the stack with no layer, for an unknown cause. So the zero of these shifts is unsure by about that much, and those from the blank were mostly more negative than the measured ones. This layer's mean shift is negative from the blank and positive from the stack with no layer, so the calculation doesn't show which way it moves a threshold.", "threshold_shift_of_all_cells_V": {"mean": -0.16, "standard_error": 0.068, "cells": 128, "mean_from_the_stack_with_no_layer": 0.25}, "r2SCAN": {"vacuum_step_hafnia_less_silica_eV": -1.252, "slab_gap_eV": 2.965, "highest_filled_state_shares": {"O": 0.95, "Si": 0.0, "Hf": 0.05, "W": 0.0, "Zr": 0.0}, "lowest_empty_state_shares": {"O": 0.41, "Si": 0.0, "Hf": 0.01, "W": 0.56, "Zr": 0.02}, "threshold_shift_V": -0.603, "largest_force_left_eV_per_angstrom": 0.088, "dopants": {"W": {"effective_coordination_number": 4.59, "oxygen_bond_angstrom": 1.839, "share_of_its_oxygens_on_Si": 0.04, "share_of_its_oxygens_on_Hf": 0.32}, "Zr": {"effective_coordination_number": 4.96, "oxygen_bond_angstrom": 2.069, "share_of_its_oxygens_on_Si": 0.27, "share_of_its_oxygens_on_Hf": 0.27}}, "Si_O_Si_bridges": 44, "oxygens_on_one_Si": 8, "O_O_bonds": 0}, "structure_from_the_learned_potentials": {"cell_angstrom": [10.5, 10.5, 32.0], "elements": "O O Si O O Si O Si Si O O O Si O O O O O O O O O O Si O O O O O Si Si O Si Si O O O O Si O O O O Si Si O Si Si Si O O Si Si O Si O O O Si O O O Si O Si O O Si O O O Si O O Hf O O O Hf O Hf O O O O O O Hf O O Hf O O O O O Hf O Hf O Hf O Hf O Hf Hf O Hf Hf Hf O Hf O O Hf O O Hf O Hf O Hf O O O O O O O O Hf Hf O Hf O O O O Hf O Hf O O O O O O O O W O O W W Zr O O O O O Zr O O O O O O Zr O O O O O W Zr O W O O Zr W O Zr O O O", "tags": "101110010000011110111100011001100101111000100010100000101101001000011010121221211211122112111121122211222212222121212122112212211112111222211212111111111111111111111111111111111111111111", "positions_angstrom": [[6.44, 6.628, 10.895], [4.267, 9.809, 8.929], [1.292, 3.479, 13.253], [9.801, 5.874, 12.837], [1.963, 3.788, 9.488], [1.011, 0.326, 6.882], [6.202, 9.382, 7.008], [6.909, 1.33, 13.146], [4.406, 6.244, 7.35], [1.91, 1.123, 5.78], [3.037, 5.492, 7.741], [6.726, 3.792, 5.321], [10.164, 8.204, 6.769], [1.224, 6.691, 10.027], [7.799, 4.532, 13.977], [2.545, 2.869, 14.069], [1.233, 2.807, 11.773], [7.624, 4.59, 7.739], [3.664, 6.813, 11.031], [6.614, 10.269, 13.479], [3.737, 3.344, 11.43], [2.313, 9.101, 10.492], [8.337, 10.475, 7.999], [10.288, 6.881, 9.31], [7.386, 8.302, 9.048], [2.703, 1.218, 10.181], [7.696, 8.738, 11.707], [5.408, 3.419, 7.602], [9.9, 5.67, 8.304], [2.214, 7.561, 10.973], [6.716, 8.731, 13.018], [10.489, 1.35, 7.587], [3.357, 1.663, 6.307], [5.089, 6.79, 11.808], [8.288, 2.269, 6.667], [1.75, 5.09, 13.239], [5.227, 8.239, 12.534], [9.518, 3.016, 16.628], [7.647, 7.66, 10.499], [9.252, 4.658, 5.817], [2.946, 2.609, 7.588], [0.332, 9.541, 6.156], [5.164, 5.588, 12.946], [2.288, 4.052, 7.916], [7.985, 3.82, 6.349], [8.599, 2.178, 9.303], [7.828, 2.799, 10.6], [4.647, 9.438, 7.388], [2.785, 10.267, 9.466], [0.233, 6.815, 6.134], [1.908, 10.267, 8.106], [6.268, 4.406, 8.592], [8.918, 1.454, 7.905], [4.84, 5.424, 5.985], [2.439, 2.763, 10.662], [10.433, 8.205, 8.383], [1.477, 7.555, 12.43], [6.589, 3.712, 10.015], [7.622, 9.087, 7.662], [9.103, 6.965, 10.398], [4.16, 0.255, 6.535], [5.475, 5.844, 8.559], [9.097, 4.404, 12.983], [4.175, 7.852, 7.141], [10.364, 5.351, 6.772], [8.543, 8.26, 6.609], [1.026, 4.237, 6.915], [0.769, 6.394, 13.29], [7.185, 7.608, 14.101], [4.233, 2.712, 5.391], [7.31, 1.603, 11.577], [5.255, 3.833, 6.006], [8.137, 4.254, 22.833], [6.676, 0.755, 26.619], [6.86, 2.534, 22.576], [6.679, 4.254, 26.629], [1.425, 0.753, 26.62], [9.808, 0.71, 19.161], [2.72, 9.495, 26.25], [7.044, 10.213, 17.954], [6.876, 5.91, 22.564], [9.446, 2.503, 24.86], [5.578, 0.728, 22.997], [3.182, 9.493, 21.136], [2.886, 4.16, 22.114], [9.117, 7.755, 26.672], [6.724, 6.001, 24.667], [4.741, 4.282, 20.431], [2.678, 1.732, 20.498], [6.721, 9.505, 24.662], [1.788, 5.829, 22.504], [0.293, 0.756, 23.062], [2.839, 7.604, 22.751], [5.582, 7.776, 23.049], [6.725, 2.511, 24.665], [8.262, 2.465, 21.062], [9.508, 4.148, 21.338], [1.473, 5.999, 24.667], [2.723, 2.499, 26.253], [6.677, 7.756, 26.621], [7.031, 9.446, 22.572], [8.051, 0.687, 22.833], [7.972, 9.501, 26.246], [4.193, 9.497, 24.86], [0.059, 0.753, 25.146], [7.973, 2.501, 26.25], [1.285, 5.494, 18.627], [7.973, 6.002, 26.252], [2.721, 5.997, 26.255], [0.058, 7.752, 25.146], [3.866, 7.749, 26.677], [4.369, 0.644, 21.317], [3.871, 4.247, 26.679], [9.433, 4.272, 19.156], [5.307, 7.749, 25.15], [5.701, 9.459, 21.072], [4.195, 5.999, 24.867], [9.489, 0.846, 21.418], [1.424, 7.749, 26.622], [0.062, 4.252, 25.15], [0.408, 4.173, 23.041], [1.715, 9.545, 22.547], [9.117, 0.749, 26.671], [9.444, 9.503, 24.854], [5.634, 4.268, 23.014], [3.865, 0.744, 26.673], [1.475, 2.509, 24.666], [4.083, 1.819, 16.803], [8.212, 5.826, 20.852], [2.919, 0.833, 22.846], [4.344, 7.834, 21.38], [5.312, 4.251, 25.154], [8.758, 7.567, 19.116], [1.772, 2.483, 22.523], [1.589, 4.235, 16.459], [4.198, 2.502, 24.866], [1.471, 9.5, 24.663], [9.121, 4.25, 26.673], [5.307, 0.749, 25.147], [0.261, 8.03, 22.758], [9.488, 7.507, 21.124], [1.428, 4.252, 26.628], [8.081, 7.666, 22.602], [9.445, 6.002, 24.863], [4.755, 4.418, 15.3], [8.026, 1.82, 14.201], [8.728, 3.795, 11.53], [3.721, 6.083, 17.607], [7.183, 5.013, 16.479], [5.37, 0.702, 17.519], [1.43, 9.743, 15.161], [0.571, 7.059, 14.79], [1.271, 1.136, 19.397], [4.767, 7.636, 17.392], [6.335, 5.911, 14.835], [0.809, 10.366, 20.86], [6.386, 4.551, 19.265], [1.003, 2.693, 18.462], [4.718, 9.529, 16.978], [10.242, 3.499, 13.756], [7.775, 3.087, 15.709], [4.929, 0.841, 19.186], [2.019, 7.905, 17.198], [6.354, 7.236, 17.988], [8.608, 9.522, 20.848], [4.949, 7.222, 15.641], [5.37, 2.514, 21.137], [4.276, 3.637, 13.328], [2.941, 6.257, 20.584], [9.826, 9.043, 16.894], [5.459, 6.119, 21.093], [0.243, 5.863, 21.225], [6.613, 1.95, 16.834], [0.772, 8.441, 16.014], [3.539, 3.851, 16.885], [0.31, 2.509, 21.083], [2.18, 6.957, 19.028], [0.92, 7.95, 19.732], [9.655, 5.672, 17.096], [7.867, 5.644, 18.616], [0.075, 4.209, 17.549], [3.761, 3.802, 18.813], [8.712, 9.561, 18.638], [5.596, 2.23, 13.479], [3.881, 8.038, 19.087], [1.999, 0.108, 18.253]]}, "structure_after_r2SCAN": {"cell_angstrom": [10.5, 10.5, 32.0], "elements": "O O Si O O Si O Si Si O O O Si O O O O O O O O O O Si O O O O O Si Si O Si Si O O O O Si O O O O Si Si O Si Si Si O O Si Si O Si O O O Si O O O Si O Si O O Si O O O Si O O Hf O O O Hf O Hf O O O O O O Hf O O Hf O O O O O Hf O Hf O Hf O Hf O Hf Hf O Hf Hf Hf O Hf O O Hf O O Hf O Hf O Hf O O O O O O O O Hf Hf O Hf O O O O Hf O Hf O O O O O O O O W O O W W Zr O O O O O Zr O O O O O O Zr O O O O O W Zr O W O O Zr W O Zr O O O", "tags": "101110010000011110111100011001100101111000100010100000101101001000011010121221211211122112111121122211222212222121212122112212211112111222211212111111111111111111111111111111111111111111", "positions_angstrom": [[6.452, 6.651, 10.884], [4.267, 9.809, 8.929], [1.285, 3.552, 13.214], [9.778, 5.955, 12.77], [1.953, 3.792, 9.482], [1.011, 0.326, 6.882], [6.202, 9.382, 7.008], [6.923, 1.366, 13.129], [4.406, 6.244, 7.35], [1.91, 1.123, 5.78], [3.037, 5.492, 7.741], [6.726, 3.792, 5.321], [10.164, 8.204, 6.769], [1.236, 6.69, 10.003], [7.777, 4.578, 13.847], [2.54, 2.971, 14.05], [1.228, 2.825, 11.762], [7.624, 4.59, 7.739], [3.672, 6.856, 11.003], [6.629, 10.307, 13.46], [3.732, 3.368, 11.426], [2.304, 9.125, 10.464], [8.337, 10.475, 7.999], [10.288, 6.881, 9.31], [7.386, 8.302, 9.048], [2.71, 1.236, 10.173], [7.712, 8.779, 11.677], [5.408, 3.419, 7.602], [9.9, 5.67, 8.304], [2.217, 7.587, 10.932], [6.737, 8.775, 12.99], [10.489, 1.35, 7.587], [3.357, 1.663, 6.307], [5.095, 6.825, 11.782], [8.288, 2.269, 6.667], [1.715, 5.163, 13.152], [5.251, 8.271, 12.508], [9.703, 3.152, 16.512], [7.661, 7.678, 10.496], [9.252, 4.658, 5.817], [2.946, 2.609, 7.588], [0.332, 9.541, 6.156], [5.163, 5.615, 12.897], [2.288, 4.052, 7.916], [7.985, 3.82, 6.349], [8.599, 2.178, 9.303], [7.83, 2.82, 10.578], [4.647, 9.438, 7.388], [2.792, 10.29, 9.456], [0.233, 6.815, 6.134], [1.908, 10.267, 8.106], [6.268, 4.406, 8.592], [8.918, 1.454, 7.905], [4.84, 5.424, 5.985], [2.437, 2.777, 10.66], [10.433, 8.205, 8.383], [1.469, 7.623, 12.373], [6.574, 3.716, 10.012], [7.622, 9.087, 7.662], [9.108, 6.972, 10.396], [4.16, 0.255, 6.535], [5.475, 5.844, 8.559], [9.093, 4.479, 12.888], [4.175, 7.852, 7.141], [10.364, 5.351, 6.772], [8.543, 8.26, 6.609], [1.026, 4.237, 6.915], [0.747, 6.469, 13.222], [7.238, 7.663, 14.063], [4.233, 2.712, 5.391], [7.309, 1.641, 11.561], [5.255, 3.833, 6.006], [8.368, 4.499, 22.611], [6.931, 0.995, 26.384], [7.108, 2.758, 22.344], [6.934, 4.494, 26.393], [1.68, 0.993, 26.384], [10.044, 0.969, 18.916], [2.976, 9.735, 26.015], [7.194, 10.382, 17.795], [7.108, 6.165, 22.328], [9.701, 2.743, 24.624], [5.835, 0.954, 22.773], [3.407, 9.729, 20.919], [3.124, 4.416, 21.862], [9.373, 7.995, 26.436], [6.979, 6.241, 24.432], [4.948, 4.504, 20.327], [2.888, 1.953, 20.278], [6.976, 9.745, 24.426], [2.005, 6.097, 22.278], [0.539, 1.017, 22.823], [3.092, 7.843, 22.549], [5.834, 8.018, 22.814], [6.98, 2.751, 24.43], [8.498, 2.704, 20.839], [9.74, 4.389, 21.124], [1.728, 6.239, 24.432], [2.978, 2.739, 26.018], [6.932, 7.996, 26.385], [7.278, 9.692, 22.343], [8.307, 0.928, 22.613], [8.228, 9.741, 26.01], [4.448, 9.737, 24.624], [0.314, 0.993, 24.91], [8.228, 2.741, 26.014], [1.427, 5.732, 18.429], [8.228, 6.242, 26.017], [2.977, 6.236, 26.019], [0.313, 7.992, 24.911], [4.121, 7.989, 26.442], [4.596, 0.874, 21.111], [4.126, 4.487, 26.444], [9.636, 4.489, 18.965], [5.562, 7.989, 24.914], [5.932, 9.694, 20.855], [4.45, 6.239, 24.631], [9.729, 1.09, 21.188], [1.68, 7.988, 26.387], [0.317, 4.492, 24.914], [0.66, 4.406, 22.802], [1.948, 9.792, 22.314], [9.373, 0.989, 26.435], [9.7, 9.743, 24.618], [5.859, 4.51, 22.729], [4.121, 0.984, 26.437], [1.73, 2.749, 24.431], [4.216, 2.007, 16.66], [8.437, 6.069, 20.636], [3.158, 1.081, 22.626], [4.574, 8.085, 21.166], [5.567, 4.491, 24.918], [8.904, 7.806, 18.893], [2.002, 2.726, 22.282], [1.67, 4.563, 16.205], [4.453, 2.741, 24.63], [1.726, 9.74, 24.428], [9.376, 4.49, 26.438], [5.562, 0.989, 24.912], [0.517, 8.252, 22.513], [9.711, 7.742, 20.881], [1.684, 4.492, 26.392], [8.329, 7.91, 22.376], [9.701, 6.242, 24.628], [4.796, 4.513, 15.253], [8.074, 1.859, 14.136], [8.758, 3.844, 11.444], [3.816, 6.29, 17.461], [7.307, 5.093, 16.343], [5.497, 0.875, 17.324], [1.561, 9.854, 14.838], [0.566, 7.165, 14.702], [1.491, 1.377, 19.158], [4.883, 7.827, 17.155], [6.366, 5.975, 14.777], [1.033, 10.601, 20.63], [6.611, 4.747, 19.144], [1.345, 2.946, 18.176], [4.902, 9.714, 16.706], [10.223, 3.587, 13.7], [7.952, 3.198, 15.601], [5.072, 0.977, 18.993], [2.16, 8.137, 16.975], [6.489, 7.38, 17.675], [8.843, 9.772, 20.623], [4.928, 7.342, 15.422], [5.611, 2.708, 20.917], [4.299, 3.67, 13.314], [3.108, 6.542, 20.375], [9.982, 9.306, 16.663], [5.668, 6.379, 20.863], [0.46, 6.106, 21.0], [6.763, 2.119, 16.725], [0.896, 8.629, 15.791], [3.557, 4.009, 16.822], [0.545, 2.756, 20.826], [2.349, 7.187, 18.815], [1.073, 8.202, 19.483], [9.754, 5.856, 16.86], [8.021, 5.852, 18.444], [0.216, 4.44, 17.34], [3.968, 4.038, 18.706], [8.895, 9.8, 18.421], [5.602, 2.246, 13.472], [4.044, 8.292, 18.843], [2.225, 0.317, 18.046]]}, "run_times": ["melt and quench of 2 cells with the learned potential PET-MAD, 64 runs (186 atoms): 4,592 to 6,851 s each on 4 vCPUs (AMD EPYC).", "r²SCAN relaxation, 128 runs (186 atoms): 148 to 1,033 s each on 16 vCPUs (AMD EPYC, Intel Xeon).", "HSE06 single point, 4 runs (186 atoms): 611 to 1,264 s each on 16 vCPUs (AMD EPYC, Intel Xeon)."]}